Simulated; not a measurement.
{"formula": "ScPtZn4", "space_group": "P6/mmm", "property": "relaxed structure and formation energy", "method": {"name": "r²SCAN", "program": "dft", "known_error": "On alloys and other crystals with few anions or none in our tests, it missed measured formation enthalpies by 0.05 eV per atom and volumes by 1.5% on average. Its competing phases and elements may have used any of our builds. Put on one zero, their energies agreed within 0.13 meV per atom in nine of ten, but about one magnetic run in fifty ended in another state."}, "notes": ["A learned potential took the relaxation's first steps, and DFT finished it. No distortion of lower symmetry was looked for, except any that an order of spins or orbitals brings, so the crystal may be unstable against one.", "The values with spin–orbit coupling rest on a further run, with no atom moved. All the others leave it out.", "The hull is built from a list of measured and predicted phases of these elements, in the same method. Most of those were relaxed by a learned potential and then loosely by DFT, which in a few left the potential's cell as it was.", "In our tests the cohesive energies of 22 transition metals missed by 0.4 eV per atom on average, and a compound carries its elements' errors in proportion.", "The states at the Fermi level are averaged over about 0.1 eV.", "The formation energy is relative to hcp Sc (ferromagnetic in r²SCAN, unlike the real metal; the moments lower that metal by about 40 meV per Sc atom), fcc Pt and hcp Zn.", "Our list of phases has no other structure of this formula, so none was compared."], "values": {"formation_energy_eV_per_atom": -0.497, "energy_above_hull_meV_per_atom": 47, "cohesive_energy_eV_per_atom": 3.1, "band_gap_eV": 0.0, "states_at_fermi_level_per_eV_per_atom": 0.4, "unenhanced_sommerfeld_coefficient_mJ_per_K2_per_mol_of_atoms": 0.95, "density_g_per_cm3": 9.14, "volume_Å3_per_atom": 15.19, "magnetic_order": "none", "formation_energy_with_spin_orbit_eV_per_atom": -0.49, "band_gap_with_spin_orbit_eV": 0.0, "states_at_fermi_level_with_spin_orbit_per_eV_per_atom": 0.39, "dimensions_of_bonding": 3, "is_polar": false, "nearest_neighbours_Å": {"Zn–Zn": 2.49, "Pt–Zn": 2.82, "Sc–Pt": 2.83}, "neighbours": {"Sc": "2 Pt at 2.83 Å and 12 Zn at 2.91 Å", "Pt": "12 Zn at 2.82 Å and 2 Sc at 2.83 Å", "Zn": "5 Zn (3 at 2.49, 1 at 2.63 and 1 at 3.03 Å), 3 Pt at 2.82 Å and 3 Sc at 2.91 Å"}, "lowest_mixture_of_other_formulas": [{"formula": "ScPtZn", "space_group": "Cmcm", "share_of_atoms": 0.385, "formation_energy_eV_per_atom": -1.015, "structure_is_from": "the Materials Project"}, {"formula": "Sc2Zn17", "space_group": "R-3m", "share_of_atoms": 0.365, "formation_energy_eV_per_atom": -0.212, "structure_is_by_analogy": true}, {"formula": "Pt2Zn11", "space_group": "I-43m", "share_of_atoms": 0.25, "formation_energy_eV_per_atom": -0.306, "structure_is_by_analogy": true}], "energy_above_that_mixture_meV_per_atom": 47}, "structure": {"cell": {"a": 4.313, "c": 5.657}, "sites": [["Sc", "1a", 0, 0, 0], ["Pt", "1b", 0, 0, 0.5], ["Zn", "4h", "1/3", "2/3", 0.2678]], "relaxed_in": "r²SCAN", "before_relaxation": {"source": "a calculated one from the Alexandria database", "space_group": "P6/mmm", "cell": {"a": 4.363, "c": 5.72}, "sites": [["Sc", "1a", 0, 0, 0], ["Pt", "1b", 0, 0, 0.5], ["Zn", "4h", "1/3", "2/3", 0.2669]]}}, "notes_on_the_results": {"notes": ["No lower state came from starting with parallel or opposed spins."]}, "run_times": {"relaxation_and_ground_state": ["The learned potential PET-MAD, first guess at the structure, which DFT may not use (6 atoms): 14 s on 4 vCPUs (AMD EPYC).", "r²SCAN single point, 9 runs: from 6 s (6 atoms, 448 k-points, light settings) to 24 s (12 atoms, 224 k-points, spin-polarised, light settings) on 4 vCPUs (AMD EPYC), summing to 92 s.", "r²SCAN single point (12 atoms, 256 k-points, spin-polarised, light settings): 11 s on 16 vCPUs (AMD EPYC).", "r²SCAN relaxation (6 atoms, 567 k-points, 5 steps): 11 s on 4 vCPUs (AMD EPYC).", "r²SCAN relaxation (6 atoms, 1,296 k-points, 5 steps): 9 s on 16 vCPUs (AMD EPYC).", "r²SCAN single point with band energies (6 atoms, 567 k-points, bands at 201 k-points): 10 s on 4 vCPUs (AMD EPYC).", "r²SCAN single point with density of states (6 atoms, 245 k-points, 1,960-point k-mesh for the density of states): 10 s on 4 vCPUs (AMD EPYC).", "r²SCAN+SOC single point with density of states (6 atoms, 245 k-points, 1,960-point k-mesh for the density of states): 11 s on 16 vCPUs (AMD EPYC).", "Together these used 17 vCPU-minutes."]}}